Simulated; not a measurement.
{"formula": "SrNiGe2", "space_group": "R-3m", "property": "optical response and colour of a metal", "method": {"name": "r²SCAN", "program": "dft", "known_error": "In our tests on 21 metals, its reflectance near 633 nm missed the measured one by 4 percentage points in the median, but by 19 to 28 in copper, TiN and AuAl₂, and in an earlier test by 38 in VN."}, "notes": ["The spectrum is that of independent particles, without local fields or spin–orbit coupling. The free electrons' damping isn't calculated, but taken as 0.1 eV. The transitions between bands are smeared by 0.1 eV, and their lifetimes, which would smooth peaks and dips, are left out.", "A reflectance is a flat surface's at normal incidence, and the colour is that of its mirror reflection in daylight. They and ε are means over polarisations. The film is free-standing and has that mean ε, and the sunlight is AM1.5G. The sphere is far smaller than the wavelength, and a value for a range is a mean over photon energy.", "The lowest plasmon is taken as the first energy at which ε₁ rises through zero with an ε₂ under 2, or under 5 if that zero is sharp. The strongest peak of energy loss can lie far higher. Over 8 eV ε₁ often grazes zero, so the plasmon can be many eV wide, and another zero could have counted. Its energy hasn't been tested against measurement."], "values": {"unscreened_plasma_energy_of_free_electrons_eV": 4.56, "least_unscreened_plasma_energy_over_polarisations_eV": 3.32, "polarisation_of_plasmon_and_onset": "across c", "lowest_plasmon_eV": 14.27, "interband_onset_eV": null, "reflectance_percent": {"450 nm": 36, "550 nm": 41, "633 nm": 44, "650 nm": 44}, "permittivity_at_633_nm": {"ε1": 0.0, "ε2": 12}, "interband_ε2": {"0.5 eV": 16, "0.75 eV": 19, "1 eV": 13, "1.25 eV": 13, "1.5 eV": 16, "2 eV": 11, "3 eV": 8.9, "5 eV": 9.4}, "plasmonic_quality_−ε1/ε2_at_633_nm": 0.0, "colour_CIELAB": {"L*": 70, "a*": 1, "b*": 6, "C*": 6}, "sunlight_absorbed_by_an_opaque_piece_percent": 52, "daylight_through_a_10_nm_film_percent": 41, "width_of_hyperbolic_range_eV": 0.0, "absorption_of_a_small_sphere_in_water_um2_per_um3": {"400 to 700 nm": 18, "700 to 1350 nm": 8.8}, "mean_interband_ε2_from_800_to_2500_nm": 15}, "structure": {"cell": {"a": 4.032, "c": 17.232}, "sites": [["Sr", "3a", 0, 0, 0], ["Ni", "3b", 0, 0, 0.5], ["Ge", "6c", 0, 0, 0.2097]], "relaxed_in": "r²SCAN", "starting_structure": "a calculated one from the Alexandria database"}, "ground_state": {"method": "r²SCAN", "program": "dft", "energy_above_hull_meV_per_atom": 16, "magnetic_order": "none"}, "notes_on_the_results": {"notes": ["The free electrons' plasma energy is 4.56 eV (5.1 across c and 3.3 along c). The plasmon is given for light polarised across c, where the crystal conducts best. That polarisation's ε₁ first rises through zero at 1.28 eV, but with an ε₂ of 18 that is too damped to count as a plasmon. The lowest zero that is sharp, or has little loss, is the plasmon at 14.27 eV.", "Up to 8 eV, the mean ε₂ of the transitions between bands has local peaks of 16 at 1.5 eV and 11 at 4.7 eV. For light polarised across c, the ε₂ of the transitions between bands is already over 1 at 0.3 eV, the lowest energy that is looked at, so no onset is given. A clear window, in which it stays under 1 just above the plasmon, is looked for only where the plasmon lies under 5 eV.", "At 633 nm, by axis, ε is −2.5 + 14i across c and 5.0 + 6.3i along c. Depending on the polarisation, it reflects 52% across c and 28% along c, a contrast of 24 points.", "The absorption of a small sphere of it in water has no strong, clear peak between 0.5 and 5 eV, but rises to 51 μm² per μm³ by 5 eV. The sphere's plasmon needs ε₁ near −3.5 and a small ε₂.", "From 1.45 eV to 2.50 eV, ε₁ is negative for one polarisation and positive for another, and that is the widest of several such stretches. But to count as hyperbolic it has to be larger in size than ε₂ in both, and no such range is 0.05 eV wide. Within that stretch it comes nearest at 1.76 eV, where ε is −3.1 + 17i across c and 4.2 + 6.6i along c.", "The remaining notes are on the crystal's structure and ground state.", "The crystal lies 16 meV per atom above another structure of this formula, one from the Materials Project in space group Cmcm."]}, "run_times": {"this_property": ["r²SCAN single point with independent-particle optics (4 atoms, 864 k-points, 63 bands, k·p interpolation between the k-points): 40 s on 4 vCPUs (AMD EPYC)."]}}